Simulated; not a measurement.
{"series": "on hydroxylated rutile SnO₂(110), with 4.7 terminal OH and 4.7 bridging OH per nm²: first ZnL₂ binds at O–H and loses L as HL; and in this step H₂O replaces the grafted group's L with OH, releasing HL", "what_changes": "the ligand L", "about": "These values are gathered from the members' own records, and the series may have further members that aren't given here. A pair of members is compared in the methods that have both. The methods disagree on it if two put it in opposite orders, each by more than any stated margin, and it's otherwise too close to tell if one is within that margin. Signs are counted likewise. A percentage is null where the mean size is within the margin. Agreement between methods doesn't show that they're right.", "quantities": [{"quantity": "the barrier from the lowest earlier minimum on the surface to the saddle, in eV"}, {"quantity": "the largest rise on the whole way from the reactants to the products, any desorption included, in eV"}, {"quantity": "the saddle's energy from the gas, in eV"}, {"quantity": "the adsorption energy, in eV", "methods_and_checks": ["Plane-wave PAW DFT on slabs in the DFT code, with no zero-point terms. A learned potential proposed the structures, r²SCAN+rVV10 converged them, and any other method is a single point on those. This sort of step missed our check against measurements. Against 4 measured apparent activation energies, of silanes with silica's OH and of water with Al–CH₃, with zero-point terms added, r²SCAN+rVV10 was off by 0.27 eV on average (31% of their mean size), and too low in 2. On the same structures the error was 0.26 eV (30%) in HSE06-D3(BJ), 0.28 eV (33%) in rev-vdW-DF2, 0.48 eV (56%) in RPBE. Of 5 differences over 0.3 eV between those cases, r²SCAN+rVV10 had the right sign in 3, and was off by 0.45 eV (55%) on average. One reference was measured in supercritical CO₂, and one is our slope through two measured rates. No barrier of a metal precursor, or on a nitride, was checked. As a rough test of energies, one molecule's ligand exchanges in r²SCAN+rVV10 released this share of a whole cycle's measured heat, which includes the film's condensation: 72% for Al₂O₃. RPBE has no dispersion term, so can put a state that dispersion binds, as it does a large adsorbed molecule, far too high. The methods' agreement is therefore also counted without it."], "members": [{"member": "Cl", "note": "Its own record lists a doubt.", "r²SCAN+rVV10": -1.18, "HSE06-D3(BJ)": -1.11, "rev-vdW-DF2": -0.97, "RPBE": -0.52, "ωB97M-V": -1.11}, {"member": "Et", "note": "Its own record lists a doubt.", "r²SCAN+rVV10": -0.92, "HSE06-D3(BJ)": -0.85, "rev-vdW-DF2": -0.73, "RPBE": -0.27}, {"member": "Me", "note": "Its own record lists a doubt.", "r²SCAN+rVV10": -0.91, "HSE06-D3(BJ)": -0.84, "rev-vdW-DF2": -0.71, "RPBE": -0.25}], "agreement": {"margin": 0.03, "all methods but RPBE": {"on_each_member's_sign": {"agree": 3, "disagree": 0}, "on_each_pair's_order": {"agree": 2, "disagree": 0, "too_close_to_tell": 1}}, "all methods": {"on_each_member's_sign": {"agree": 3, "disagree": 0}, "on_each_pair's_order": {"agree": 2, "disagree": 0, "too_close_to_tell": 1}}, "HSE06-D3(BJ) against r²SCAN+rVV10": {"on_each_member's_sign": {"agree": 3, "disagree": 0}, "on_each_pair's_order": {"agree": 2, "disagree": 0, "too_close_to_tell": 1}, "mean_difference": 0.07, "mean_absolute_difference_as_percent_of_the_mean_size": 7.0, "mean_absolute_difference_in_changes_between_members_as_percent_of_their_mean_size": 0.0}, "rev-vdW-DF2 against r²SCAN+rVV10": {"on_each_member's_sign": {"agree": 3, "disagree": 0}, "on_each_pair's_order": {"agree": 2, "disagree": 0, "too_close_to_tell": 1}, "mean_difference": 0.2, "mean_absolute_difference_as_percent_of_the_mean_size": 19.9, "mean_absolute_difference_in_changes_between_members_as_percent_of_their_mean_size": 7.4}, "RPBE against r²SCAN+rVV10": {"on_each_member's_sign": {"agree": 3, "disagree": 0}, "on_each_pair's_order": {"agree": 2, "disagree": 0, "too_close_to_tell": 1}, "mean_difference": 0.657, "mean_absolute_difference_as_percent_of_the_mean_size": 65.4, "mean_absolute_difference_in_changes_between_members_as_percent_of_their_mean_size": 3.7}}}, {"quantity": "the reaction energy, in eV", "methods_and_checks": ["Plane-wave PAW DFT on slabs in the DFT code, with no zero-point terms. A learned potential proposed the structures, r²SCAN+rVV10 converged them, and any other method is a single point on those. This sort of step missed our check against measurements. Against 4 measured apparent activation energies, of silanes with silica's OH and of water with Al–CH₃, with zero-point terms added, r²SCAN+rVV10 was off by 0.27 eV on average (31% of their mean size), and too low in 2. On the same structures the error was 0.26 eV (30%) in HSE06-D3(BJ), 0.28 eV (33%) in rev-vdW-DF2, 0.48 eV (56%) in RPBE. Of 5 differences over 0.3 eV between those cases, r²SCAN+rVV10 had the right sign in 3, and was off by 0.45 eV (55%) on average. One reference was measured in supercritical CO₂, and one is our slope through two measured rates. No barrier of a metal precursor, or on a nitride, was checked. As a rough test of energies, one molecule's ligand exchanges in r²SCAN+rVV10 released this share of a whole cycle's measured heat, which includes the film's condensation: 72% for Al₂O₃. RPBE has no dispersion term, so can put a state that dispersion binds, as it does a large adsorbed molecule, far too high. The methods' agreement is therefore also counted without it."], "members": [{"member": "Cl", "note": "Its own record lists a doubt.", "r²SCAN+rVV10": 1.05, "HSE06-D3(BJ)": 1.17, "rev-vdW-DF2": 0.98, "RPBE": 1.08, "ωB97M-V": 1.11}, {"member": "Et", "note": "Its own record lists a doubt.", "r²SCAN+rVV10": -0.53, "HSE06-D3(BJ)": -0.44, "rev-vdW-DF2": -0.41, "RPBE": -0.45}, {"member": "Me", "note": "Its own record lists a doubt.", "r²SCAN+rVV10": -0.52, "HSE06-D3(BJ)": -0.41, "rev-vdW-DF2": -0.41, "RPBE": -0.26}], "agreement": {"margin": 0.03, "all methods but RPBE": {"on_each_member's_sign": {"agree": 3, "disagree": 0}, "on_each_pair's_order": {"agree": 2, "disagree": 0, "too_close_to_tell": 1}}, "all methods": {"on_each_member's_sign": {"agree": 3, "disagree": 0}, "on_each_pair's_order": {"agree": 2, "disagree": 0, "too_close_to_tell": 1}}, "HSE06-D3(BJ) against r²SCAN+rVV10": {"on_each_member's_sign": {"agree": 3, "disagree": 0}, "on_each_pair's_order": {"agree": 2, "disagree": 0, "too_close_to_tell": 1}, "mean_difference": 0.107, "mean_absolute_difference_as_percent_of_the_mean_size": 15.2, "mean_absolute_difference_in_changes_between_members_as_percent_of_their_mean_size": 1.9}, "rev-vdW-DF2 against r²SCAN+rVV10": {"on_each_member's_sign": {"agree": 3, "disagree": 0}, "on_each_pair's_order": {"agree": 2, "disagree": 0, "too_close_to_tell": 1}, "mean_difference": 0.0533, "mean_absolute_difference_as_percent_of_the_mean_size": 14.3, "mean_absolute_difference_in_changes_between_members_as_percent_of_their_mean_size": 12.0}, "RPBE against r²SCAN+rVV10": {"on_each_member's_sign": {"agree": 3, "disagree": 0}, "on_each_pair's_order": {"agree": 2, "disagree": 0, "too_close_to_tell": 1}, "mean_difference": 0.123, "mean_absolute_difference_as_percent_of_the_mean_size": 17.6, "mean_absolute_difference_in_changes_between_members_as_percent_of_their_mean_size": 14.6}}}]}